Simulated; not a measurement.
{"formula": "Sc4AgIn", "space_group": "C2/m", "property": "magnetic ground state among collinear orders", "method": {"name": "r²SCAN", "program": "dft", "known_error": "On metals with no moment on V to Ni or in an f shell in our tests, it told rightly whether a magnet has a net moment or is an antiferromagnet in 4 of 7, gave moments to 7 of 18 that have no magnetic order, and made weak magnets' moments several times too large. Its competing phases and elements may have used any of our builds. Put on one zero, their energies agreed within 0.13 meV per atom in nine of ten, but about one magnetic run in fifty ended in another state."}, "notes": ["The moments are spins alone, and a site's is that within a sphere whose radius is about 0.4 of its atom's shortest bond.", "A label such as Sc1 counts that element's sites, in the structure's order.", "r²SCAN can give a metal moments that are too large, or that the real one lacks, and can choose the wrong order."], "caution": "Some of these results are doubtful; see the notes after them.", "structure": {"cell": {"a": 11.22, "b": 3.51, "c": 7.208, "beta": 108.6}, "sites": [["Sc", "4i", 0.3389, 0, 0.6821], ["Sc", "4i", 0.3488, 0, 0.16], ["Ag", "2a", 0, 0, 0], ["In", "2c", 0, 0, 0.5]], "relaxed_in": "r²SCAN", "starting_structure": "a calculated one from the Alexandria database"}, "values": {"magnetic_order": "ferromagnetic", "kind_of_order_is_decided_in_this_method": true, "net_moment_μB_per_formula_unit": 3.73, "magnetisation_T": 0.32, "site_moments_μB": {"Sc1": 0.56, "Sc2": 0.48, "Ag": 0.04}, "spin_polarisation_at_fermi_level_percent": -7, "list_of_orders": [{"order": "parallel spins", "energy_meV_per_magnetic_atom": 0}, {"order": "spins opposed in none of the Sc2–Sc2 pairs at 3.17 Å, none of the Sc1–Sc2 pairs at 3.22 Å, all of the Sc1–Sc1 pairs at 3.26 Å and none of the Sc1–Sc2 pairs at 3.33 Å (0.4 μB on Sc)", "energy_meV_per_magnetic_atom": 21}, {"order": "spins opposed in none of the Sc2–Sc2 pairs at 3.17 Å, none of the Sc1–Sc2 pairs at 3.22 Å, none of the Sc1–Sc1 pairs at 3.26 Å and all of the Sc1–Sc2 pairs at 3.33 Å (0.4 μB on Sc)", "energy_meV_per_magnetic_atom": 24}, {"order": "spins opposed in all of the Sc2–Sc2 pairs at 3.17 Å, none of the Sc1–Sc2 pairs at 3.22 Å, none of the Sc1–Sc1 pairs at 3.26 Å and none of the Sc1–Sc2 pairs at 3.33 Å (0.2 to 0.6 μB on Sc)", "energy_meV_per_magnetic_atom": 25}]}, "ground_state": {"method": "r²SCAN", "program": "dft", "energy_above_hull_meV_per_atom": 67}, "notes_on_the_results": {"notes": ["By their coarse meshes of k-points, the list's energies can be several meV off.", "The polarisation is averaged over about 0.1 eV, and is negative since it favours the minority spin.", "The crystal's relaxation moved far from the starting structure.", "This is the lowest state found from 30 collinear starts. The list's distances and energies, per Sc, are from rougher runs with fewer k-points, on the structure relaxed from parallel spins. With the two compared states relaxed and with the full k-points, the best other state (spins opposed in none of the Sc2–Sc2 pairs at 3.17 Å, none of Sc1–Sc2 at 3.22 Å, none of Sc1–Sc1 at 3.26 Å and all of Sc1–Sc2 at 3.33 Å) lies 10.5 meV per Sc higher. The list leaves out further states, from +32 up.", "The best other state, which lay at +24 meV per Sc in the rougher runs, has relaxed into a structure that differs from the ground state's by a strain of up to 6.6% and shifts of up to 0.03 Å. A start with parallel spins that is relaxed from there reaches no clearly lower form."]}}